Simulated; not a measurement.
{"formula": "AgAsTeO6", "space_group": "P-31c", "property": "point defect", "of": {"defect": "N on O's site"}, "method": {"name": "DD-RSH-CAM supercell at one k-point, with the atoms held where r²SCAN left them after a search in PBEsol, and corrected for its size", "program": "VASP 6.6.1, with our DFT code for the band gap and the permittivities, and pydefect 0.10.1 for the correction", "known_error": "Four deep acceptors' levels were 0.4 to 1.2 eV deeper than measured."}, "notes": ["Charges from +1 to −1 were calculated, in a supercell of 72 atoms whose images lie 10.0 Å apart. There, at one mean-value k-point, away from Γ, VASP relaxed eight defect structures with PBEsol, and then, with r²SCAN, the best at each charge that the defect held. A relaxation stops, often at its first step in the second functional, once it is predicted to gain under 4 meV more in the first or 8 meV in the second, and that gain is counted. One that runs out of steps may have up to 50 meV left. The size correction (after Kumagai and Oba) uses a static permittivity of 6.1 to 10.9 by axis.", "VASP then ran DD-RSH-CAM on four of the defect's structures and on the perfect cell, with the atoms held. Those are the states that were stable in r²SCAN or might become so, and the hybrid hasn't tested any other charge. The valence-band top is the perfect cell's highest level, moved by r²SCAN's step from its k-point to the true top, and the gap of 3.8 eV is DD-RSH-CAM's by our DFT code. These values leave out spin–orbit coupling, which narrows the ground state's gap by 0.05 eV. DD-RSH-CAM's share of exact exchange falls from 100% at short range to 25% at long range, which is the inverse of the crystal's electronic permittivity, and is half way between at 0.3 Å.", "Only the nearest neighbours are listed, so longer bonds may be left out.", "In our tests on nine oxides of Zn, Cd or main-group metals, DD-RSH-CAM's gap was always wider than the measured one, by 0.7 eV on average. So this gap may be too wide, and levels may lie nearer one edge or both than is given.", "The remaining notes are on the crystal's structure and ground state.", "r²SCAN puts Cu's and Ag's filled d levels too high, so such a compound's gap is typically 0.8 to 1.5 eV too narrow, and can close."], "caution": "Some of these results are doubtful; see the notes after them.", "values": {"host_band_gap_eV": 3.82, "stable_charges": [0, -1], "transition_levels": [{"charges": "0/-1", "above_valence_band_eV": 2.21, "below_conduction_band_eV": 1.61}]}, "structure": {"cell": {"a": 5.023, "c": 10.606}, "sites": [["Ag", "2b", 0, 0, 0], ["As", "2c", "1/3", "2/3", 0.25], ["Te", "2d", "2/3", "1/3", 0.25], ["O", "12i", 0.0135, 0.3848, 0.1504]], "relaxed_in": "r²SCAN", "starting_structure": "a calculated one from the Alexandria database"}, "ground_state": {"method": "r²SCAN", "program": "our DFT code", "energy_above_hull_meV_per_atom": 0, "magnetic_order": "none"}, "notes_on_the_results": {"notes": ["As the Fermi level rises through the gap, the defect's charge goes from 0 to −1. (0/−1) lies 2.21 eV above the valence-band top and 1.61 eV below the conduction-band bottom. No positive state was found to be stable in the gap.", "Counting from the valence-band top, the study from r²SCAN's energies, in HSE06's gap of 2.1 eV, has (0/−1) at 1.31 eV. That puts (0/−1) 0.80 eV below HSE06's conduction-band bottom.", "At a charge of −1, it has 1 As at 1.83 Å, 1 Te at 1.93 Å and 1 Ag at 2.19 Å, where O had 1 As at 1.85 Å, 1 Te at 1.94 Å and 1 Ag at 2.48 Å. At a charge of 0, with one unpaired electron and 60% of the atoms' spin on one N, it has 1 As at 1.86 Å, 1 Te at 1.97 Å and 1 Ag at 2.15 Å, where O had 1 As at 1.85 Å, 1 Te at 1.94 Å and 1 Ag at 2.48 Å.", "At a charge of 0, DD-RSH-CAM leaves a force of 2.8 eV/Å, net of any in the perfect cell, on an atom, so that state might gain up to some tenths of an eV by relaxing."]}, "run_times": {"this_property": ["Our DFT code, r²SCAN DFPT permittivity and Born charges with their ground state (18 atoms, 108 k-points, further k-points of its own for the field's response): 54 s on 16 vCPUs (AMD EPYC).", "Our DFT code, RPA@r²SCAN dielectric matrix at one q-point with its ground state (18 atoms, 4 k-points, 967 empty bands, 150 eV screening cutoff): 25 s on 16 vCPUs (Intel Xeon).", "Our DFT code, DD-RSH-CAM single point (18 atoms, 75 k-points): 66 s on 16 vCPUs (Intel Xeon).", "Our DFT code, DD-RSH-CAM's screened stand-in single point with band energies (18 atoms, 75 k-points, bands at 3 k-points): 3.5 min on 16 vCPUs (Intel Xeon).", "Our DFT code, r²SCAN single point (18 atoms, 48 k-points): 11 s on 4 vCPUs (Intel Xeon).", "Our DFT code, HSE06 single point with band energies (18 atoms, 75 k-points, bands at 3 k-points): 97 s on 16 vCPUs (Intel Xeon).", "Our DFT code, r²SCAN single point with band energies (18 atoms, 108 k-points, bands at 4 k-points): 17 s on 4 vCPUs (Intel Xeon).", "Our DFT code, r²SCAN DFPT Γ-point phonons, permittivity and Born charges with their ground state (18 atoms, 108 k-points, further k-points of its own for the field's response): 1.8 min on 16 vCPUs (Intel Xeon).", "pydefect, finite-size charge corrections, 17 runs: 2 to 4 s each on 4 vCPUs (AMD EPYC), summing to 43 s.", "Its runs, timed or not, include those on the perfect crystal, and the semilocal search for the defect's structures."]}}